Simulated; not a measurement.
{"formula": "Ca2SnVO6", "space_group": "P2_1/c", "property": "a calculation that gave no result", "of": {"calculation": "magnetocrystalline anisotropy", "settings": {"functional": "r2SCAN", "self-consistent": false}}, "method": {"name": "magnetocrystalline anisotropy, for the crystal as relaxed in r²SCAN+U (U = 1 eV on V)", "program": "dft"}, "notes": ["The remaining notes are on the crystal's structure and ground state.", "r²SCAN+U can choose the wrong magnetic order, or give one to a crystal that really has none.", "A U can give moments to a compound with one d electron that really has none, as it does the metal SrVO₃, and VO₂, whose ions really pair."], "structure": {"cell": {"a": 5.383, "b": 5.553, "c": 9.403, "beta": 124.38}, "sites": [["Ca", "4e", 0.262, 0.0508, 0.7504], ["Sn", "2a", 0, 0, 0], ["V", "2d", 0.5, 0, 0.5], ["O", "4e", 0.1638, 0.0303, 0.255], ["O", "4e", 0.2622, 0.6936, 0.0438], ["O", "4e", 0.3528, 0.2092, 0.0506]], "relaxed_in": "r²SCAN+U (U = 1 eV on V)", "starting_structure": "a calculated one from the Alexandria database"}, "ground_state": {"method": "r²SCAN+U", "program": "dft", "energy_above_hull_meV_per_atom": 28, "magnetic_order": "ferromagnetic"}, "notes_on_the_results": {"notes": ["The anisotropy is not settled, since second variation couldn't be solved, and self-consistent runs alone aren't made for an order of so low a symmetry. The finest k-mesh has 64 points, with a smearing of 0.05 eV."]}, "run_times": {"this_calculation": ["r²SCAN single point with force-theorem magnetic anisotropy, stopped by an error (20 atoms, 54 k-points, spin-polarised): 29 s on 16 vCPUs (AMD EPYC).", "r²SCAN single point (20 atoms, 54 k-points, spin-polarised): 62 s on 4 vCPUs (AMD EPYC).", "r²SCAN single point (20 atoms, 64 k-points, spin-polarised): 19 s on 16 vCPUs (AMD EPYC).", "pymatgen, Ewald sums of magnetic dipoles: 1 s on 4 vCPUs (AMD EPYC).", "Together these used 17 vCPU-minutes."]}}